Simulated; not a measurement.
{"formula": "LaYGeCl2", "space_group": "P3m1", "property": "band gap", "method": {"name": "HSE06, without phonons or spin–orbit coupling, but for the values that name the coupling", "program": "dft", "known_error": "In our tests on 27 semiconductors to which it gave under 1 eV, HSE06 missed the measured gap by 0.2 eV on average."}, "structure": {"cell": {"a": 4.235, "c": 9.03}, "sites": [["La", "1a", 0, 0, 0], ["Y", "1b", "1/3", "2/3", 0.3674], ["Ge", "1c", "2/3", "1/3", 0.1917], ["Cl", "1a", 0, 0, 0.5276], ["Cl", "1b", "1/3", "2/3", 0.8193]], "relaxed_in": "r²SCAN+rVV10", "starting_structure": "a calculated one from the Open Quantum Materials Database"}, "values": {"band_gap_eV": 0.61, "gap_type": "indirect", "valence_top_at": "Γ", "conduction_bottom_at": "M", "least_direct_gap_eV": 0.96, "least_direct_gap_at": "M", "band_gap_with_spin_orbit_eV": 0.57}, "ground_state": {"method": "r²SCAN+rVV10", "program": "dft", "energy_above_hull_meV_per_atom": 49, "band_gap_eV": 0.44, "magnetic_order": "none"}, "notes_on_the_results": {"notes": ["The gap with spin–orbit coupling is HSE06's, less the 0.04 eV that the coupling takes from the gap in r²SCAN on this structure."]}, "run_times": {"this_property": ["HSE06 single point with band energies (5 atoms, 144 k-points, bands at 2 k-points): 30 s on 16 vCPUs (Intel Xeon).", "r²SCAN single point, 2 runs (5 atoms): 10 s (81 k-points) and 16 s (300 k-points) on 4 vCPUs (Intel Xeon).", "r²SCAN single point with band energies, 2 runs (5 atoms, 243 k-points): 16 s (bands at 26 k-points) and 33 s (bands at 111 k-points) on 4 vCPUs (Intel Xeon).", "r²SCAN+SOC single point with band energies (5 atoms, 144 k-points, with a search for the band edges over many further k-points): 10 s on 16 vCPUs (Intel Xeon).", "Together these used 16 vCPU-minutes.", "Of these, the runs added for a study of the band edges with spin–orbit coupling (methods run: r²SCAN, r²SCAN+SOC) used 7.7 vCPU-minutes.", "A calculation may also rest on runs that weren't added for it."]}}